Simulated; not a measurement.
{"film": "amorphous In–Ga–Zn oxide (In:Ga:Zn = 1:1:2)", "defect": "two H in an oxygen vacancy", "method": "Plane-wave PAW DFT in VASP 6.6.1, with the potentials In_d, Ga_d_GW, Zn, O and H, at 450 eV, in a periodic amorphous cell of about 72 metal atoms, made self-consistent at the one k-point (¼, ¼, ¼). Each run begins with a rough one in PBEsol, which in a charged cell gives a BRMIX warning, as it starts from neutral atoms. Every run is a single point at a structure that r²SCAN relaxed in our DFT code, in a cell that a learned potential had quenched. A defect's structure is a minimum from a search about one site. It needn't be the lowest there, nor its charge the stable one. The cell has one defect for about 100 O, and a uniform background cancels any charge. Its O are matched to the perfect film's by the least movement, which also names any vacant site, and a distance from the defect is from the nearest of that site and its H. r²SCAN and LAK are meta-GGAs, and HSE06 is a screened hybrid. A quadrupole coupling, as NMR sees it, is C_Q = eQV_zz/h, where V_zz is the largest principal value in size of the electric field gradient at the nucleus, with the atoms at rest and no spin. η is that tensor's asymmetry, from 0 to 1, and near 1 the sign of C_Q means little. Q is 2.85783 for ²H, −25.58 for ¹⁷O, 772 for ¹¹⁵In, 107 for ⁷¹Ga and 122 for ⁶⁷Zn, in mb (Pyykkö, Mol. Phys. 116, 1328, 2018), the last good to 8%. The cores are frozen, so their polarisation is left out. The atoms described are any H, any hydroxyl's O, the nearest metal to any H on metal and, where electrons are trapped, the nearby metal or pair of metals whose spheres gain most s electrons in r²SCAN. Beside an H, those must also match the metals that hold the electrons in our DFT code. If that leaves no O or no metal, the most changed one is added, which is that within 4 Å whose 1s level the defect moves most, up or down. In, Ga and Zn count as bonded to O within 2.65, 2.35 and 2.5 Å, and to H within 2.45, 2.2 and 2.25, and H to O within 1.3.", "film's_making": "The film is modelled by 8 cubic, periodic and stoichiometric cells of 162 atoms, with no surface and no hydrogen of their own. A learned potential cooled each from a melt, at 30 K/ps from 1,900 to 700 K, at no pressure. Most compositions were cooled more slowly, but those like this one then tend to crystallise. r²SCAN relaxed the cells to zero pressure, though a cube keeps a shear stress of about 1 GPa, and aged them: it put a vacancy (neutral, and +2) or a proton at each O, or a hydride beside each metal atom, relaxed, undid that and relaxed again, and kept any form that was over 0.04 eV lower with no O–O or metal–metal bond. A wider search can still find lower ones. A sputtered or ALD film isn't made so, and its structure may differ.", "known_errors": "Against PySCF's r²SCAN with all electrons in 11 small molecules, the gradients at In, Ga and Zn were on average 10 to 12% too small with the usual potentials, and 2 to 4% with semicore ones, which free the next s and p shells. With either they were about 4% too small at O, and 3% too large at H. In four cells of amorphous InGaZnO₄, semicore potentials raised In's by 10%, Ga's by 9% and Zn's by 4%. No value here is corrected for that. In five defects' cells with the usual potentials, a cutoff of 600 eV or four k-points moved an element's in r²SCAN by under 1% on average. No larger cell was tried, and no second code has repeated a film.", "lab_check": "Against seven measured couplings of Zn, Ga and O in crystalline oxides and hydroxides, r²SCAN's median miss was 20%, which misses our bar of 15%, LAK's 20% and HSE06's 18%. r²SCAN's were 20 to 26% too small at three Ga, 43% at the one Zn, and up to 17% too large at three O. With semicore potentials, which we tried afterwards, its median miss was 18%. We found none at In or H, or in a film.", "series": "Quadrupole couplings: pairs of H in oxygen vacancies in amorphous In–Ga–Zn oxide (In:Ga:Zn = 1:1:2)", "cell": {"name": "cell 5, site 81", "atoms_with_no_defect": "In18 Ga18 Zn36 O90", "side_Å": 12.83, "film's_density_g/cm³": 5.67}, "charge": "0", "hydrogen_is": "two H on metals", "metals_about_the_vacant_site_in_the_perfect_film": "InGaZn2", "atoms_within_4_Å_of_the_defect_or_described_below,_by_their_numbers_in_this_cell,_xyz_in_Å": "the vacant site: -1.53 0.53 -0.53; H 161: 0.00 0.00 0.00; H 162: -2.06 0.26 -1.06; Zn 65: -3.38 1.12 -1.38; Zn 38: -2.34 -1.39 -0.91; In 10: 0.23 0.97 -1.49; Zn 56: 0.63 -0.77 1.71; O 153: -0.47 2.77 -0.31; Ga 18: -1.11 2.14 1.33; Zn 42: 0.76 -2.05 -1.20; O 91: -0.82 0.57 2.29; O 77: 1.71 -0.58 -1.91; O 150: 0.69 -2.54 0.75; O 81: 2.40 0.10 1.34; O 72: -1.00 -2.20 -2.09; O 93: -2.14 -1.83 0.98; O 85: -2.77 2.78 0.91; O 137: -2.71 2.91 -2.20; O 84: -0.52 1.20 -3.41; O 143: -4.03 0.76 -3.31; O 159: -4.85 1.12 -0.22; O 156: -3.94 -2.13 -1.69; O 73: 2.02 2.10 -1.48; In 2: 3.25 0.31 -0.71; Zn 70: -2.64 -0.71 2.42; Zn 54: -4.94 -0.86 -2.76; Ga 19: -1.03 -3.29 1.00; Ga 28: -1.44 2.77 -3.54; In 6: -2.24 4.18 -0.60; Zn 40: 1.39 3.57 -0.33; Zn 53: -1.09 -2.03 -4.06", "nuclei": [{"nucleus": "²H of atom 161", "is": "an H on metal", "neighbours_(and_how_many_O_each_metal_has)": "In at 1.80 Å (4 O), Zn at 1.97 Å (4 O); nearest O at 2.50 and 2.63 Å", "C_Q_MHz": {"r²SCAN": 0.057, "LAK": 0.059, "HSE06": 0.059}, "η": {"r²SCAN": 0.07, "LAK": 0.07, "HSE06": 0.06}}, {"nucleus": "²H of atom 162", "is": "an H on metal", "neighbours_(and_how_many_O_each_metal_has)": "Zn at 1.61 Å (3 O), Zn at 1.68 Å (3 O), In at 2.44 Å (4 O); nearest O at 2.87 and 2.92 Å", "C_Q_MHz": {"r²SCAN": 0.056, "LAK": 0.057, "HSE06": 0.058}, "η": {"r²SCAN": 0.9, "LAK": 0.91, "HSE06": 0.9}}, {"nucleus": "¹⁷O of atom 150", "is": "the most changed O within 4 Å", "neighbours_(and_how_many_O_each_metal_has)": "Ga at 1.89 Å (4 O), Zn at 2.01 Å (4 O), Zn at 2.02 Å (4 O), Zn at 2.20 Å (4 O)", "from_the_defect_Å": 2.74, "in_the_perfect_film": "Ga at 1.84 Å (4 O), Zn at 1.91 Å (4 O), Zn at 1.93 Å (4 O)", "moved_from_there_Å": 0.6, "in_the_perfect_film_in_r²SCAN": {"C_Q_MHz": 4.4, "η": 0.42}, "C_Q_MHz": {"r²SCAN": 1.85, "LAK": 1.76, "HSE06": 1.95}, "η": {"r²SCAN": 0.55, "LAK": 0.65, "HSE06": 0.53}}, {"nucleus": "¹¹⁵In of atom 10", "is": "the nearest metal to an H on metal", "neighbours": "O at 2.07, 2.11, 2.19 and 2.26 Å; H at 1.80 and 2.44 Å; nearest metal Zn at 3.07 Å", "from_the_defect_Å": 1.8, "in_the_perfect_film": "O at 2.07, 2.10, 2.12, 2.14 and 2.27 Å; nearest metal Zn at 3.08 Å", "moved_from_there_Å": 0.19, "in_the_perfect_film_in_r²SCAN": {"C_Q_MHz": -181, "η": 0.56}, "C_Q_MHz": {"r²SCAN": -242, "LAK": -243, "HSE06": -252}, "η": {"r²SCAN": 0.25, "LAK": 0.25, "HSE06": 0.27}}, {"nucleus": "⁶⁷Zn of atom 65", "is": "the nearest metal to an H on metal", "neighbours": "O at 1.88, 2.06 and 2.07 Å; H at 1.61 Å; nearest metal Zn at 2.76 Å", "from_the_defect_Å": 1.61, "in_the_perfect_film": "O at 1.90, 2.00, 2.06 and 2.09 Å; nearest metal Zn at 2.83 Å", "moved_from_there_Å": 0.23, "in_the_perfect_film_in_r²SCAN": {"C_Q_MHz": 22.8, "η": 0.87}, "C_Q_MHz": {"r²SCAN": 24.3, "LAK": 24.7, "HSE06": 25.1}, "η": {"r²SCAN": 0.87, "LAK": 0.85, "HSE06": 0.89}}], "other_atoms_within_4_Å": {"columns": "the atom (and its neighbours), its distance from the defect in Å, C_Q in MHz in the perfect film in r²SCAN, the same here in r²SCAN, LAK and HSE06, and η here in r²SCAN", "rows": ["Zn 38 (3 O and 1 H, was 4 O) 1.68 26.4 8.4 8.5 8.3 0.89", "Zn 56 (4 O and 1 H, was 4 O) 1.97 -10.3 -7.3 -7.4 -7.3 0.51", "O 153 (In2GaZn) 2.49 2.81 2.84 2.81 2.90 0.93", "Ga 18 (4 O, was 5 O) 2.49 -19.9 -18.7 -18.7 -19.5 0.67", "Zn 42 (4 O) 2.49 17.1 -16.6 -16.8 -17.1 0.54", "O 91 (InGaZn2) 2.50 -2.45 -2.76 -2.74 -2.82 0.79", "O 77 (In3Zn) 2.63 -0.81 1.55 1.45 1.58 0.47", "O 81 (In2Zn2, was In2Zn) 2.75 4.80 3.49 3.23 3.71 0.32", "O 72 (Zn4) 2.87 2.72 2.24 2.09 2.34 0.72", "O 93 (GaZn2, was GaZn3) 2.87 3.51 5.75 5.44 5.88 0.51", "O 85 (In2GaZn) 2.94 3.42 3.64 3.47 3.81 0.42", "O 137 (In2GaZn) 2.96 2.61 -2.32 -2.33 2.45 0.99", "O 84 (InGaZn) 2.97 5.70 6.00 5.61 6.23 0.45", "O 143 (InZn3) 3.03 4.01 4.17 3.92 4.32 0.27", "O 159 (InZn2) 3.04 3.78 4.16 3.81 4.37 0.54", "O 156 (Zn4) 3.10 -0.83 -1.04 -0.99 -1.08 0.12", "O 73 (In2Zn2) 3.27 1.36 -0.89 -0.91 -0.86 0.54", "In 2 (5 O, was 6 O) 3.34 -288 -301 -300 -320 0.80", "Zn 70 (4 O) 3.39 -22.9 -27.3 -27.6 -28.9 0.69", "Zn 54 (4 O) 3.52 -20.2 -18.6 -18.8 -19.3 0.93", "Ga 19 (4 O) 3.59 -8.8 -11.0 -11.0 -11.6 0.50", "Ga 28 (4 O) 3.59 10.3 12.0 11.9 12.3 0.47", "In 6 (6 O) 3.72 147 153 151 161 0.38", "Zn 40 (4 O) 3.84 18.2 21.2 21.4 21.7 0.61", "Zn 53 (4 O) 3.89 24.0 22.7 23.1 23.3 0.62"]}, "run_times": ["r²SCAN ground state, with core levels and field gradients, in VASP, 2 runs (162 to 163 atoms): 559 to 1,016 s each on 16 vCPUs (AMD EPYC).", "LAK ground state, with core levels and field gradients, in VASP (163 atoms): 774 s on 16 vCPUs (AMD EPYC).", "HSE06 ground state, with core levels and field gradients, in VASP (163 atoms): 2,759 s on 16 vCPUs (Intel Xeon)."]}